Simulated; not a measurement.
{"formula": "In4Se3S", "space_group": "P6_3mc", "property": "relaxed structure and formation energy", "method": {"name": "r²SCAN+rVV10", "program": "dft", "known_error": "On layered crystals in our tests, it missed measured formation enthalpies by 0.08 eV per atom and volumes by 1.9% on average. Its competing phases and elements may have used any of our builds. Put on one zero, their energies agreed within 0.13 meV per atom in nine of ten, but about one magnetic run in fifty ended in another state."}, "notes": ["A learned potential took the relaxation's first steps, and DFT finished it. No distortion of lower symmetry was looked for, except any that an order of spins or orbitals brings, so the crystal may be unstable against one.", "The hull is built from a list of measured and predicted phases of these elements, in the same method. Most of those were relaxed by a learned potential and then loosely by DFT, which in a few left the potential's cell as it was.", "A label such as In1 counts that element's sites, in the structure's order.", "The formation energy is relative to fcc In, trigonal Se and orthorhombic S₈.", "Our list of phases has no other structure of this formula, so none was compared."], "caution": "Some of these results are doubtful; see the notes after them.", "structure": {"cell": {"a": 3.981, "c": 33.458}, "sites": [["In", "2a", 0, 0, 0], ["In", "2a", 0, 0, 0.0834], ["In", "2b", "1/3", "2/3", 0.2467], ["In", "2b", "1/3", "2/3", 0.3299], ["Se", "2a", 0, 0, 0.2083], ["Se", "2a", 0, 0, 0.3684], ["Se", "2b", "1/3", "2/3", 0.9615], ["S", "2b", "1/3", "2/3", 0.1164]], "relaxed_in": "r²SCAN+rVV10", "before_relaxation": {"source": "a calculated one, made by putting other elements into a structure from the Materials Project or the Crystallography Open Database and relaxing it with the learned potential PET-OMat", "space_group": "P6_3mc", "cell": {"a": 4.062, "c": 35.16}, "sites": [["In", "2a", 0, 0, 0], ["In", "2a", 0, 0, 0.0806], ["In", "2b", "1/3", "2/3", 0.2469], ["In", "2b", "1/3", "2/3", 0.3274], ["Se", "2a", 0, 0, 0.2105], ["Se", "2a", 0, 0, 0.3641], ["Se", "2b", "1/3", "2/3", 0.9636], ["S", "2b", "1/3", "2/3", 0.112]]}}, "values": {"formation_energy_eV_per_atom": -0.659, "energy_above_hull_meV_per_atom": 8, "cohesive_energy_eV_per_atom": 3.38, "band_gap_eV": 0.9, "gap_is_direct": true, "least_direct_gap_eV": 0.9, "density_g_per_cm3": 5.27, "volume_Å3_per_atom": 28.7, "magnetic_order": "none", "dimensions_of_bonding": 2, "is_polar": true, "nearest_neighbours_Å": {"In–S": 2.55, "In–Se": 2.63}, "neighbours": {"In1, In3 and In4": "3 Se at 2.63 to 2.64 Å and 1 In at 2.78 to 2.79 Å [InSe₃, with angles of 98°]", "In2": "3 S at 2.55 Å and 1 In at 2.79 Å [InS₃, with angles of 103°]", "Se1, Se2 and Se3": "3 In at 2.63 to 2.64 Å", "S": "3 In at 2.55 Å"}, "lowest_mixture_of_other_formulas": [{"formula": "InSe", "space_group": "R3m", "share_of_atoms": 0.75, "formation_energy_eV_per_atom": -0.654, "structure_is_from": "the Materials Project"}, {"formula": "InS", "space_group": "Pnnm", "share_of_atoms": 0.25, "formation_energy_eV_per_atom": -0.706, "structure_is_from": "the Materials Project"}], "energy_above_that_mixture_meV_per_atom": 8}, "notes_on_the_results": {"notes": ["Through their 3 Se, In1, In3 and In4 each share corners with 6 In (In–Se–In 98°). Through its 3 S, In2 shares corners with 6 In (In–S–In 103°).", "The strongest bonds, judged by their lengths, form layers, and the shortest contact between those is Se–S at 3.84 Å.", "No moments survive from a start with parallel spins.", "The band gap is direct, at Γ.", "At its size, the gap in r²SCAN+rVV10 is typically 20 to 40% too narrow, by our tests, and can be under half the real one."]}, "run_times": {"relaxation_and_ground_state": ["The learned potential PET-MAD, first guess at the structure, which DFT may not use (16 atoms): 20 s on 4 vCPUs (Intel Xeon).", "r²SCAN+rVV10 single point (16 atoms, 36 k-points, spin-polarised): 35 s on 4 vCPUs (Intel Xeon Platinum 8488C).", "r²SCAN+rVV10 relaxation, 2 runs (16 atoms): 64 s (64 k-points, 7 steps) and 91 s (200 k-points, 2 steps) on 4 vCPUs (Intel Xeon).", "r²SCAN+rVV10 single point with band energies, 2 runs (16 atoms, 64 k-points): 19 s (bands at 3 k-points) and 41 s (bands at 52 k-points) on 4 vCPUs.", "Together these used 18 vCPU-minutes."]}}